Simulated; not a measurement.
{"material": "amorphous Zn₆₀Sn₃₀In₁₀ oxide", "family": "amorphous oxide semiconductors", "design": {"base": "Zn", "second": "In", "second_percent": 10, "third": "Sn", "third_percent": 30, "fourth": null, "fourth_percent": 0}, "nominal_atomic_percent": {"In": 4.26, "O": 57.45, "Sn": 12.77, "Zn": 25.53}, "method": "One cell of this glass, which learned potentials quenched from the melt and DFT then relaxed. One cell's values scatter about the glass's. Springs kept the hot anions from pairing. So fast a quench leaves more disorder than a real glass has, and the composition may really crystallise or unmix. VASP then calculated the cells in r²SCAN+rVV10 at one k-point, without spin. A cell counts as relaxed if no force is over 0.15 eV/Å. A learned potential proposes how the ions follow a strain or a field, and directions in which it slides are pinned. That can leave one cell's modulus a fifth too high. The moduli are Voigt's averages, an upper bound. Neighbours are counted within 1.32 times the cation's usual distance to its three nearest anions, and their means are over the cations. The mean bond length averages each kind of bond's median. The formation energy is from the elements' crystals and molecules, whose runs had their own cutoff and k-meshes, with no correction. The electrons' responses are plain r²SCAN's. ε∞ is from our DFT code, by perturbation theory on a 3×3×3 mesh, with the cells as VASP had relaxed them. The ions' part of κ is VASP's, with Born charges from a finite field at one k-point. The spectrum is VASP's, of independent electrons on a 3×3×3 mesh, with the empty bands raised by HSE06's shift. Tauc's line is fitted where α is 30,000 to 200,000 per cm, and no gap is given where it ends well below the cells' lowest transitions. The index is at 633 nm, from our DFT code's ε∞, with that spectrum's dispersion.", "check_against_measurements": {"summary": "Against measurements on dense films and bulk glasses of oxides and oxynitrides, this method's mean error, and its root-mean-square error in a change, were: density 1% low and 5% (45 cases); Young's modulus 18% low and 21% (29 cases); index 1% high and 3% (34 cases); dielectric constant κ 3% low and 37% (76 cases); Tauc gap 13% low and 23% (31 cases, and 1 with no value). Over amorphous materials of all sorts, they were 1% high and 2% for 50 bond lengths, and 1% high and 13% for 53 coordination numbers. No formation energy or thermal conductivity was compared. Those cases had ε∞ from VASP's finite field at one k-point, so the index and κ with our DFT code's ε∞ haven't been compared with measurements.", "properties": {"density": {"bar": "met", "least_change_taken_as_resolved": "12%"}, "Young's modulus": {"bar": "missed, with an error in a change of 21% (23% among films), against a bar of 11% and 64% for predicting no change", "least_change_taken_as_resolved": "26%"}, "refractive index": {"bar": "missed, with an error in a change of 4.1% among films, against a bar of 3.5% and 19% for predicting no change", "least_change_taken_as_resolved": "7%"}, "dielectric constant κ": {"bar": "missed, with an error in a change of 37% (45% among films), against a bar of 15% and 90% for predicting no change", "least_change_taken_as_resolved": "57%"}, "mean bond length": {"bar": "missed, with an error in a change of 2.7% among films, against a bar of 2% and 22% for predicting no change", "least_change_taken_as_resolved": "4%"}, "mean coordination number": {"bar": "missed, with an error in a change of 13% (15% among films), against a bar of 10% and 69% for predicting no change", "least_change_taken_as_resolved": "17%"}}}, "atoms_in_the_cell": {"In": 4, "O": 58, "Sn": 13, "Zn": 26}, "density_g_per_cm3": 6.004, "youngs_modulus_gpa": 110.789, "mean_coordination": 4.767, "mean_bond_length_angstrom": 2.04, "formation_energy_ev_per_atom": -1.65, "static_dielectric_constant": 13.079, "refractive_index": 2.106, "bulk_modulus_gpa": 109.839, "shear_modulus_gpa": 41.591, "electronic_dielectric_constant": 4.193, "hse06_gap_between_levels_at_gamma_ev": 2.499, "failures": [], "structure_from_the_learned_potential": {"cubic_cell_side_angstrom": 10.898, "positions_angstrom": {"In": [[7.77, 2.826, 9.242], [2.908, 4.15, 0.069], [3.586, 9.727, 8.338], [9.118, 10.716, 5.799]], "O": [[3.418, 4.39, 2.09], [10.228, 9.035, 6.577], [4.25, 6.078, 4.005], [9.566, 2.283, 8.332], [5.099, 5.763, 6.695], [2.781, 4.996, 8.754], [3.085, 10.875, 6.272], [2.981, 8.806, 10.282], [1.854, 2.401, 10.642], [5.447, 0.606, 5.191], [0.491, 1.346, 2.609], [2.599, 8.402, 2.132], [5.532, 9.023, 8.75], [7.143, 5.713, 3.857], [5.476, 6.189, 9.502], [2.162, 5.687, 5.935], [7.755, 8.225, 2.581], [7.652, 4.394, 10.599], [7.716, 7.397, 10.535], [5.93, 9.747, 0.582], [8.346, 4.441, 5.824], [4.111, 3.247, 7.141], [4.569, 3.245, 10.04], [8.766, 10.407, 1.354], [7.806, 7.297, 7.6], [0.74, 7.42, 8.954], [7.067, 1.062, 10.05], [9.24, 5.372, 8.401], [4.582, 0.694, 8.456], [2.97, 7.855, 7.505], [9.679, 5.263, 2.022], [10.744, 7.944, 0.773], [5.212, 8.427, 5.667], [6.767, 4.183, 8.055], [7.922, 10.784, 4.046], [0.189, 4.734, 10.631], [7.692, 10.124, 7.312], [9.653, 2.162, 0.144], [9.814, 6.437, 4.777], [10.586, 3.77, 4.526], [3.706, 0.51, 0.821], [1.448, 10.11, 8.419], [5.665, 3.281, 4.561], [9.676, 9.626, 9.737], [4.961, 9.666, 3.031], [8.155, 1.774, 5.862], [2.355, 6.189, 0.406], [2.471, 3.02, 4.971], [8.337, 2.88, 3.122], [10.825, 1.258, 5.826], [2.671, 8.513, 4.915], [0.814, 10.518, 0.609], [6.362, 1.144, 2.267], [1.739, 2.183, 8.033], [10.572, 9.285, 3.714], [1.318, 6.319, 3.005], [0.265, 4.303, 7.135], [4.969, 7.3, 1.368]], "Sn": [[3.751, 6.95, 5.801], [0.419, 6.119, 1.182], [4.201, 9.94, 4.858], [3.336, 6.445, 2.259], [3.987, 9.431, 1.168], [6.9, 1.749, 4.193], [8.865, 4.727, 3.818], [9.703, 2.996, 6.421], [6.975, 10.106, 2.373], [4.841, 4.604, 8.44], [7.517, 5.917, 9.218], [0.763, 9.13, 10.128], [2.204, 3.834, 6.861]], "Zn": [[4.467, 1.488, 6.567], [9.323, 4.122, 0.464], [9.206, 7.973, 3.809], [1.315, 8.41, 3.586], [9.633, 1.969, 2.085], [0.708, 5.478, 4.715], [3.947, 3.851, 3.903], [6.348, 6.841, 2.62], [2.721, 6.933, 9.305], [1.065, 8.463, 7.149], [0.167, 5.524, 8.803], [1.316, 0.577, 7.0], [10.61, 10.349, 2.17], [5.543, 1.193, 0.484], [6.44, 8.504, 7.075], [1.876, 1.12, 1.17], [9.033, 6.159, 6.592], [5.863, 7.975, 10.4], [0.239, 2.478, 9.539], [8.944, 0.383, 10.5], [6.338, 4.829, 5.526], [0.922, 2.173, 4.259], [9.008, 8.834, 8.121], [6.418, 10.796, 8.637], [3.297, 1.862, 9.294], [8.868, 8.513, 0.575]]}}, "structure_relaxed_by_dft": {"cubic_cell_side_angstrom": 10.859, "positions_angstrom": {"In": [[7.869, 2.801, 9.306], [2.867, 4.145, 0.05], [3.545, 9.695, 8.281], [9.03, 10.701, 5.775]], "O": [[3.397, 4.371, 2.061], [10.172, 9.011, 6.547], [4.21, 5.953, 4.078], [9.533, 2.17, 8.227], [5.15, 5.755, 6.682], [2.813, 4.928, 8.754], [3.059, 10.787, 6.249], [2.972, 8.82, 10.244], [1.829, 2.396, 10.566], [5.369, 0.655, 5.139], [0.437, 1.378, 2.548], [2.664, 8.395, 2.145], [5.489, 8.971, 8.717], [7.155, 5.743, 3.552], [5.418, 6.104, 9.514], [2.138, 5.669, 5.991], [7.898, 8.315, 2.44], [7.65, 4.328, 10.728], [7.566, 7.163, 10.849], [5.954, 9.691, 0.542], [8.214, 4.464, 5.766], [4.096, 3.245, 7.076], [4.584, 3.141, 10.091], [8.788, 10.681, 1.45], [7.786, 7.251, 7.764], [0.729, 7.375, 8.938], [7.027, 1.069, 10.031], [9.184, 5.259, 8.483], [4.549, 0.677, 8.421], [2.952, 7.808, 7.512], [9.722, 5.292, 2.044], [10.756, 7.933, 0.802], [5.223, 8.388, 5.664], [6.787, 4.123, 8.155], [7.803, 10.742, 4.049], [0.288, 4.745, 10.651], [7.652, 10.073, 7.3], [9.615, 2.171, 0.021], [9.745, 6.445, 4.832], [10.541, 3.803, 4.564], [3.686, 0.575, 0.822], [1.382, 10.064, 8.38], [5.608, 3.327, 4.438], [9.557, 9.482, 9.804], [4.977, 9.685, 2.997], [8.059, 1.788, 5.835], [2.426, 6.216, 0.419], [2.404, 2.972, 4.961], [8.338, 2.859, 3.131], [10.729, 1.249, 5.761], [2.704, 8.454, 4.899], [0.782, 10.526, 0.553], [6.308, 1.232, 2.206], [1.75, 2.115, 7.967], [10.569, 9.273, 3.732], [1.393, 6.316, 3.049], [0.234, 4.259, 7.17], [5.003, 7.271, 1.325]], "Sn": [[3.745, 6.914, 5.825], [0.514, 6.128, 1.233], [4.218, 9.889, 4.826], [3.449, 6.435, 2.283], [4.007, 9.468, 1.147], [6.831, 1.787, 4.157], [8.842, 4.723, 3.79], [9.605, 3.0, 6.373], [6.953, 10.153, 2.302], [4.862, 4.53, 8.389], [7.471, 5.819, 9.328], [0.778, 9.085, 10.103], [2.168, 3.793, 6.842]], "Zn": [[4.402, 1.468, 6.551], [9.404, 4.101, 0.519], [9.175, 7.978, 3.843], [1.34, 8.376, 3.577], [9.401, 1.77, 1.978], [0.696, 5.523, 4.748], [3.835, 3.784, 3.873], [6.766, 6.725, 1.968], [2.751, 6.887, 9.307], [1.036, 8.393, 7.122], [0.168, 5.49, 8.806], [1.26, 0.533, 6.903], [10.639, 10.296, 2.175], [5.447, 1.579, 0.458], [6.436, 8.424, 7.084], [1.843, 1.16, 1.178], [8.915, 6.09, 6.652], [5.764, 7.929, 10.331], [0.25, 2.359, 9.417], [8.872, 0.343, 10.426], [6.176, 5.019, 5.176], [0.834, 2.186, 4.194], [8.996, 8.816, 8.094], [6.379, 10.749, 8.66], [3.258, 1.782, 9.304], [8.867, 8.433, 0.595]]}}, "run_times": ["r²SCAN response to a field in our DFT code, 4 runs (99 to 101 atoms): 30 to 33 s each on one H100."]}